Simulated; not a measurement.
{"formula": "C18H17ClFNOS", "space_group": "P2_1", "property": "spin–orbit splittings at the band edges", "method": {"name": "r²SCAN with spin–orbit coupling", "program": "dft", "known_error": "In our tests on 11 semiconductors with no atom heavier than tellurium, r²SCAN's split-off energies were typically 5% under the measured ones (in Carrier and Wei, arXiv:cond-mat/0403409), while its gaps are usually too narrow, and its spin splittings have had only one test against measurement (Sakano et al., arXiv:1205.3005)."}, "notes": ["The bands, and so the gap, were made self-consistent with spin–orbit coupling, with no atom moved.", "Coordinates of k are in the reciprocal axes of the conventional cell.", "The remaining notes are on the crystal's structure and ground state.", "In a crystal of molecules, the gap in r²SCAN+rVV10 was typically 35 to 45% narrower than by G₀W₀ in our tests."], "structure": {"cell": {"a": 9.774, "b": 8.475, "c": 10.398, "beta": 111.17}, "sites": [["C", "2a", -0.006, 0, 0.2584], ["C", "2a", 0.0349, 0.8037, 0.4838], ["C", "2a", 0.1023, 0.3099, 0.6222], ["C", "2a", 0.1213, 0.4093, 0.7337], ["C", "2a", 0.1318, 0.9942, 0.3647], ["C", "2a", 0.1502, 0.8949, 0.478], ["C", "2a", 0.1645, 0.0925, 0.991], ["C", "2a", 0.1779, 1.0017, 0.8846], ["C", "2a", 0.2233, 0.6128, 0.2774], ["C", "2a", 0.2369, 0.4889, 0.3898], ["C", "2a", 0.2467, 0.1713, 0.2429], ["C", "2a", 0.2581, 0.0695, 0.127], ["C", "2a", 0.2864, 0.8881, 0.9156], ["C", "2a", 0.3727, 0.4065, 0.1776], ["C", "2a", 0.3732, 0.2909, 0.2913], ["C", "2a", 0.3692, 0.3868, 0.4125], ["C", "2a", 0.3687, 0.9564, 0.1558], ["C", "2a", 0.3828, 0.8659, 0.0504], ["H", "2a", 0.0243, 0.5738, 0.8312], ["H", "2a", 0.0524, 0.7262, 0.5714], ["H", "2a", 0.081, 0.1837, 0.9675], ["H", "2a", 0.1069, 1.0189, 0.778], ["H", "2a", 0.1252, 0.6844, 0.2587], ["H", "2a", 0.1926, 0.2392, 0.6168], ["H", "2a", 0.138, 0.416, 0.3586], ["H", "2a", 0.1444, 0.2382, 0.2022], ["H", "2a", 0.2272, 0.4167, 0.8169], ["H", "2a", 0.2567, 0.8895, 0.5608], ["H", "2a", 0.248, 0.5476, 0.4865], ["H", "2a", 0.3177, 0.6926, 0.3116], ["H", "2a", 0.3481, 0.0417, 0.4223], ["H", "2a", 0.3798, 0.3425, 0.0893], ["H", "2a", 0.4447, 0.9377, 0.2603], ["H", "2a", 0.4682, 0.484, 0.2164], ["H", "2a", 0.4778, 0.2266, 0.326], ["O", "2a", 0.4763, 0.392, 0.5194], ["N", "2a", 0.2487, 0.0868, 0.3649], ["S", "2a", 0.2081, 0.5243, 0.1146], ["Cl", "2a", 0.4794, 0.2269, 0.9152], ["F", "2a", 0.3001, 0.7984, 0.8144]], "relaxed_in": "r²SCAN+rVV10", "starting_structure": "a measured one from the Crystallography Open Database"}, "values": {"r²SCAN_gap_without_the_coupling_eV": 2.95, "r²SCAN_gap_with_the_coupling_eV": 2.95, "valence_top_at": "zone-boundary point k = (0.5, 0, 0)", "conduction_bottom_at": "Γ", "valence_spin_splitting_meV": 0, "valence_spin_splitting_coefficient_α_eV_Å": "under 0.05", "conduction_spin_splitting_meV": 0, "conduction_spin_splitting_coefficient_α_eV_Å": "under 0.05"}, "ground_state": {"method": "r²SCAN+rVV10", "program": "dft", "energy_above_hull_meV_per_atom": 222, "magnetic_order": "none"}, "notes_on_the_results": {"notes": ["Without the coupling, neither edge is a threefold level that lies clear of the other bands, so no split-off energy is given.", "Spins at the valence edge: the band's two branches lie within 1 meV of each other. Near the zone-boundary point k = (0.5, 0, 0) they have no splitting that is linear in k, or one with a coefficient under 0.05 eV Å.", "Spins at the conduction edge: the band's two branches lie within 1 meV of each other. Near Γ they have no splitting that is linear in k, or one with a coefficient under 0.05 eV Å.", "The remaining notes are on the crystal's structure and ground state.", "Its volume ends 6% smaller than in the measured structure from which it began. The calculation leaves out thermal and zero-point expansion."]}, "run_times": {"this_property": ["r²SCAN single point, 2 runs (80 atoms): 25 s (18 k-points) and 65 s (60 k-points) on 16 vCPUs (Intel Xeon).", "r²SCAN single point with band energies, 2 runs (80 atoms, 18 k-points): 48 s (bands at 27 k-points) and 1.9 min (bands at 60 k-points) on 16 vCPUs (Intel Xeon).", "r²SCAN+SOC single point with band energies (80 atoms, 18 k-points, with a search for the band edges over many further k-points): 8.6 min on 16 vCPUs (Intel Xeon).", "Together these used 3.4 vCPU-hours."]}}